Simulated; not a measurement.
{"formula": "RbOs2O6", "space_group": "Fd-3m", "property": "relaxed structure and ground state", "method": {"name": "r²SCAN+D3", "program": "dft", "in_general": "The crystal is relaxed with density functional theory in a plane-wave PAW code, using r²SCAN+D3, with spin. That is r²SCAN, a meta-GGA functional, with the D3(BJ) correction for dispersion forces. DFT starts from a learned potential's guess (PET-MAD or PET-OMat) where that lies near the starting structure, and from the starting structure too where the guess goes far. A few collinear magnetic orders are tried wherever a moment survives, and the relaxation keeps the starting symmetry unless such an order lowers it. All this is at 0 K, for perfectly ordered crystals, without zero-point energy, spin–orbit coupling or a Hubbard U. D3 adds an attraction between pairs of atoms, whose strength goes by their elements and their numbers of neighbours. It is used with Becke–Johnson damping and without its three-body term. D4 has one, but its pair terms differ too, since they depend on charges and have other fitted numbers. In the binding between layers, chains or molecules, that difference outweighed the triples in about half of 38 crystals that we compared. For some elements the pairs' strength can change abruptly with the number of neighbours, which put steps of up to 75 meV per atom in the energies of their measured crystals as we scaled the cells. Such steps turned up with Cr, Mn, Fe, Co, Ni, Ge, Mo, Tc, Ru, Pd, In, Sn, W, Re, Tl and Pb, though seldom with some of them.", "caveats": ["The ground state's runs didn't search the filling of the open d or f shell, so a state of lower energy, perhaps with a gap, may have been missed."]}, "caution": "Some of these results are doubtful; see the notes after them.", "structure": {"origin_choice": 2, "cell": {"a": 10.091}, "sites": [["Rb", "8a", 0.125, 0.125, 0.125], ["Os", "16d", 0.5, 0.5, 0.5], ["O", "48f", 0.4335, 0.125, 0.125]], "relaxed_in": "r²SCAN+D3", "starting_structure": "a measured one from the Crystallography Open Database", "before_relaxation": {"space_group": "Fd-3m", "origin_choice": 2, "cell": {"a": 10.114}, "sites": [["Rb", "8a", 0.125, 0.125, 0.125], ["Os", "16d", 0.5, 0.5, 0.5], ["O", "48f", 0.4332, 0.125, 0.125]]}}, "values": {"volume_Å3_per_atom": 14.27, "density_g_per_cm3": 7.27, "formation_energy_eV_per_atom": -1.342, "band_gap_eV": 0.0, "magnetic_order": "antiferromagnetic", "net_spin_moment_μB_per_formula_unit": 0.0, "largest_atomic_spin_moment_μB": 0.65}, "measured": ["Measured at 300 K: a = 10.114 Å (Galati et al., Journal of Materials Chemistry, 2006; COD 7202515). The relaxed volume is 0.7% smaller. In the measured cell, the relaxed fractional coordinates put every atom within 0.01 Å of its measured place."], "notes_on_the_results": {"notes": ["Relaxed RbOs₂O₆: space group Fd-3m, 18 atoms in the primitive cell, 14.27 Å³ per atom, 7.27 g/cm³", "Neighbours: Rb has 18 O (6 at 3.11 and 12 at 3.62 Å). Os has 6 O at 1.91 Å [OsO₆ octahedron]. O has 2 Os at 1.91 Å (139° apart) and 3 Rb (1 at 3.11 and 2 at 3.62 Å). The shortest Os–Os distance is 3.57 Å.", "Formation energy: −1.342 eV per atom, from bcc Rb (space group Im-3m), hcp Os (space group P6_3/mmc) and O₂ molecules.", "Magnetism: antiferromagnetic, with no net moment. Spins are opposed in 2/3 of the Os–Os pairs at 3.57 Å. The spins form (210) layers 1.1 Å apart, two up and two down. The moments within atomic spheres, whose radii are about 0.4 of each atom's shortest bond and so grow with it, are Os ±0.65; O ±0.05 and 0.00 μB.", "This is the lowest state found from seven collinear starts. On the structure to which parallel spins first relaxed, rougher runs with fewer k-points give the states these energies in meV per Os, by the share of Os–Os pairs that are opposed: this order (2/3 at 3.57 Å and 1/3 at 6.18 Å), −25; 2/3 at 3.57 Å and 2/3 at 6.18 Å (0.8 μB on Os), −21; 1/3 at 3.57 Å and 2/3 at 6.18 Å, −2.5; no moments, 0. With each relaxed and with the full k-points, this state lies 55 meV per Os below the state without moments. The list leaves out further states, from +2.7 up.", "The state without moments gains 8.3 meV per Os by a distortion that changes the crystal's symmetry, to which an opposed order led, and the comparison allows for that.", "This order shifts atoms by up to 0.09 Å, which is averaged out in the structure above.", "Band gap (r²SCAN+D3): none, as the valence and conduction bands overlap, by at least 0.18 eV. The density of states at the Fermi level, averaged over about 0.1 eV, is 0.25 per eV per atom."]}, "run_times": {"this_calculation": ["r²SCAN+D3 single point, 8 runs: from 14 s (18 atoms, 4×4×4 k-mesh, spin-polarised, light settings) to 76 s (18 atoms, 4×4×4 k-mesh, spin-polarised) on 4 vCPUs (Intel Xeon), summing to 4.8 min.", "r²SCAN+D3 single point, 6 runs (36 atoms, spin-polarised): from 7 s (32 k-points, light settings) to 50 s (245 k-points) on 16 vCPUs, summing to 2.2 min.", "r²SCAN+D3 relaxation, 8 runs: from 5 s (18 atoms, 6×6×6 k-mesh, 5 steps) to 4.5 min (36 atoms, 72 k-points, spin-polarised, 7 steps) on 16 vCPUs, summing to 9.4 min.", "r²SCAN+D3 single point (36 atoms, 32 k-points, spin-polarised, light settings): 2.5 min on 16 vCPUs (AMD EPYC).", "r²SCAN+D3 single point with band energies, 3 runs (36 atoms, 245 k-points, spin-polarised): from 50 s (bands at 15 k-points) to 81 s (bands at 66 k-points) on 16 vCPUs (AMD EPYC), summing to 3.1 min.", "s-dftd3, D3 dispersion energies at several volumes (18 atoms): 2 s on 4 vCPUs (AMD EPYC).", "Together these used 4.9 vCPU-hours."]}}